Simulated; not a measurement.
{"formula": "Pt2SnSe6", "space_group": "C2/m", "property": "lattice thermal conductivity", "of": {"temperature_K": 300}, "method": {"name": "the phonons' Boltzmann equation with three-phonon, four-phonon and isotope scattering, and wave-like tunnelling between branches, on forces from r²SCAN+rVV10", "program": "The DFT code, phono3py 4.13 and FourPhonon 1.3, with our own scripts for the force constants", "known_error": "In our test of r²SCAN+rVV10 near 300 K on 14 crystals of layers or chains, and none of molecules, it was typically a factor of 1.4 from the measured value, and mostly too high."}, "notes": ["The conductivity is a mean over directions, for the perfect lattice as it is at 0 K, whether or not that survives to this temperature.", "The force constants were fitted to the forces in 158 randomly displaced supercells, with Born charges found by perturbation theory with r²SCAN.", "Across weak bonds the value is the least sure: in three layered crystals, other random supercells moved it by 11 to 24%, and the ratio of the best direction to the worst by up to 37%.", "The strongest bonds set the cubic forces' share, which says little of a loosely held atom.", "The carriers' medians are weighted by the heat that each mode carries, and that of the free path needn't be the product of the other two. These medians follow whichever modes still carry the heat, so more scattering can raise them.", "The carriers' speed along a direction is only its part that way, and the figures that name no direction are of the mean.", "Branches are counted from the lowest at each wavevector.", "The phonons' mesh has 1,190 wavevectors, and a listed mode's share of the heat is that of all its equivalent wavevectors together. The modes nearest Γ also stand for the longer waves that the mesh misses, so their shares, and those of the lowest frequencies, depend on the mesh.", "The grains' walls are taken to scatter every phonon. The values by axis within one grain include tunnelling.", "The crystal is taken as perfectly ordered, and any mixing of its elements on one kind of site, as in a solid solution, would usually lower the conductivity, and greatly if their masses differ widely.", "An element's sites are numbered in the order in which the structure lists them.", "Wavevectors q are in the reciprocal axes of the conventional cell.", "The values leave out spin–orbit coupling."], "caution": "The crystal's structure or ground state is in some doubt; see the notes after the results.", "values": {"conductivity_W_per_m_K": 20, "conductivity_by_axis_W_per_m_K": {"a": 2.5, "b": 32, "c": 18}, "principal_conductivities_W_per_m_K": [1.8, 25, 32], "isotopically_pure_conductivity_W_per_m_K": 20, "conductivity_in_100_nm_grains_W_per_m_K": 9.5, "conductivity_by_axis_within_one_100_nm_grain_W_per_m_K": {"a": 1.1, "b": 16, "c": 8.3}, "frequency_below_which_heat_is_carried_in_100_nm_grains_cm-1": {"50%": 70, "90%": 121}, "percent_of_heat_by_the_lowest_three_branches_in_100_nm_grains": 41, "lattice_thermal_diffusivity_mm2_per_s": 12, "isochoric_heat_capacity_MJ_per_m3_K": 1.67, "heat_carriers": {"median_free_path_nm": 92, "median_speed_km_per_s": 2.3, "median_lifetime_ps": 35, "percent_of_heat_capacity_that_carries_half_the_heat": 3.3}, "heat_carriers_along_the_best_direction": {"median_speed_km_per_s": 2.1, "median_lifetime_ps": 32, "percent_of_heat_capacity_that_carries_half_the_heat": 2.3}, "heat_carriers_along_the_worst_direction": {"median_speed_km_per_s": 0.98, "median_lifetime_ps": 89, "percent_of_heat_capacity_that_carries_half_the_heat": 0.24}, "frequency_below_which_heat_is_carried_cm-1": {"50%": 53, "90%": 109}, "percent_of_heat_by_frequency_cm-1": {"0 to 20": 9, "20 to 40": 24, "40 to 60": 24, "60 to 80": 15, "80 to 100": 14, "100 to 120": 8, "120 to 140": 4, "over 140": 2}, "percent_of_heat_by_branch": {"1": 9, "2": 19, "3": 28, "4": 13, "5": 9, "6": 8, "7 to 27": 13}, "modes_that_carry_the_most_heat": [{"branch": 3, "at": "q = (0, 1/17, 0)", "equivalent_wavevectors": 2, "frequency_cm-1": 22, "speed_km_per_s": 4.2, "lifetime_ps": 320, "percent_of_heat": 1.9}, {"branch": 3, "at": "q = (1/5, 1/17, −1/7)", "equivalent_wavevectors": 4, "frequency_cm-1": 25, "speed_km_per_s": 3.9, "lifetime_ps": 190, "percent_of_heat": 1.7}, {"branch": 3, "at": "q = (0, 0, 1/7)", "equivalent_wavevectors": 2, "frequency_cm-1": 21, "speed_km_per_s": 4.2, "lifetime_ps": 270, "percent_of_heat": 1.5}, {"branch": 3, "at": "q = (1/5, 1/17, 0)", "equivalent_wavevectors": 4, "frequency_cm-1": 27, "speed_km_per_s": 4.0, "lifetime_ps": 140, "percent_of_heat": 1.4}, {"branch": 3, "at": "q = (0, 1/17, 1/7)", "equivalent_wavevectors": 4, "frequency_cm-1": 30, "speed_km_per_s": 4.1, "lifetime_ps": 130, "percent_of_heat": 1.3}, {"branch": 3, "at": "q = (1/5, 0, 0)", "equivalent_wavevectors": 2, "frequency_cm-1": 16, "speed_km_per_s": 3.7, "lifetime_ps": 240, "percent_of_heat": 1.2}, {"branch": 2, "at": "q = (0, 1/17, 1/7)", "equivalent_wavevectors": 4, "frequency_cm-1": 18, "speed_km_per_s": 2.5, "lifetime_ps": 260, "percent_of_heat": 0.9}, {"branch": 2, "at": "q = (1/5, 1/17, 0)", "equivalent_wavevectors": 4, "frequency_cm-1": 17, "speed_km_per_s": 2.4, "lifetime_ps": 250, "percent_of_heat": 0.8}], "heat_capacity_weighted_anharmonic_linewidth_percent_of_frequency": 0.46, "cubic_forces_at_classical_thermal_displacements_percent_of_harmonic": 15, "four_phonon_percent_of_heat_carrying_phonons_scattering": 6, "tunnelling_percent_of_conductivity": 0}, "structure": {"cell": {"a": 11.86, "b": 3.745, "c": 10.378, "beta": 113.6}, "sites": [["Pt", "4i", 0.3312, 0, 0.6642], ["Sn", "2a", 0, 0, 0], ["Se", "4i", 0.0136, 0, 0.2655], ["Se", "4i", 0.3229, 0, 0.4195], ["Se", "4i", 0.3217, 0, 0.9018]], "relaxed_in": "r²SCAN+rVV10", "starting_structure": "a guess, made by putting other elements into another crystal's structure, and relaxing or resizing it with learned potentials"}, "ground_state": {"method": "r²SCAN+rVV10", "program": "dft", "energy_above_hull_meV_per_atom": 1, "magnetic_order": "none"}, "notes_on_the_results": {"notes": ["The direction of the lowest principal value lies 11° from a.", "The conductivity would be 7% higher without four-phonon scattering, and 10% lower in the relaxation-time approximation.", "Our own correction for the longest sound waves, which phono3py's mesh samples poorly, gives 6% of the conductivity.", "By the fitted force constants, the lowest optical mode at Γ is 64 cm⁻¹, with 51% of its kinetic energy on Se (29% on Se3 and 11% on Se1), 36% on Sn and 14% on Pt; and the lowest mode of the waves that double the cell, at q = (1, 0, 1/2), is 21 cm⁻¹, moving the atoms mostly along b, with 47% of its kinetic energy on Se (17% on Se3 and 15% on Se2), 39% on Pt and 13% on Sn. Under 40 cm⁻¹ the fit can be off by tens of cm⁻¹, and can hide a weak instability. A mode can be low because its atoms are heavy, so these shares needn't show which atom is held most loosely.", "A separate calculation of its harmonic spectrum, by frozen waves, found no imaginary mode at its own wavevectors.", "The remaining notes are on the crystal's structure and ground state.", "At its size, the gap in r²SCAN+rVV10 is typically 20 to 40% too narrow, by our tests, and can be under half the real one."]}, "run_times": {"this_property": ["Drawing of randomly displaced supercells: 1 s on 4 vCPUs (AMD EPYC).", "r²SCAN+rVV10 single point, 146 runs: from 8 s (27 atoms, 12 k-points) to 40 s (45 atoms, 24 k-points) on 16 vCPUs (AMD EPYC), summing to 34 min.", "r²SCAN+rVV10 single point, 16 runs (27 atoms): from 24 s (2×2×2 k-mesh) to 30 s (10 k-points) on 4 vCPUs (AMD EPYC), summing to 7.3 min.", "r²SCAN DFPT permittivity and Born charges with their ground state (9 atoms, 120 k-points, further k-points of its own for the field's response): 74 s on 16 vCPUs (AMD EPYC).", "phono3py and FourPhonon, phonon Boltzmann transport with three-phonon scattering and randomly sampled four-phonon processes, after a fit of force constants to given forces (9 atoms, 1,190 three-phonon q-points): 6.2 min on 16 vCPUs (AMD EPYC).", "Together these used 12 vCPU-hours."]}}